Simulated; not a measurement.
{"formula": "Ca3Au9Sb2", "space_group": "Immm", "property": "electric field gradients and quadrupole couplings", "method": {"name": "r²SCAN", "program": "dft", "known_error": "These runs use's own PAW data, which differ from the ground state's."}, "notes": ["The gradients are for atoms at rest. Vzz is the tensor's principal value of largest size. A coupling is the size of eQVzz/h, for the isotope's tabulated quadrupole moment Q (Stone, IAEA, INDC(NDS)-0833, 2021). A site's number counts its element's sites in the structure's order.", "Spin–orbit coupling is left out, which can move the gradients at and beside Au and Sb. In our tests it moved some heavy elements' by next to nothing, and Bi's in Bi₂Se₃ by over half."], "caution": "Some of these results are doubtful; see the notes after them.", "values": {"sites": {"Ca1": {"Vzz_1e21_V_per_m2": 1.37, "asymmetry": 0.23, "isotope": "43Ca", "quadrupole_coupling_size_MHz": 1.36, "highest_NQR_line_MHz": 0.289}, "Ca2": {"Vzz_1e21_V_per_m2": -2.05, "asymmetry": 0.26, "isotope": "43Ca", "quadrupole_coupling_size_MHz": 2.03, "highest_NQR_line_MHz": 0.431}, "Au1": {"Vzz_1e21_V_per_m2": -6.06, "asymmetry": 0.26, "Vzz_axis": "along b", "isotope": "197Au", "quadrupole_coupling_size_MHz": 80.1, "highest_NQR_line_MHz": 40.5}, "Au2": {"Vzz_1e21_V_per_m2": 7.54, "asymmetry": 0.01, "Vzz_axis": "at 54° to its shortest bond (to Au)", "isotope": "197Au", "quadrupole_coupling_size_MHz": 99.8, "highest_NQR_line_MHz": 49.9}, "Au3": {"Vzz_1e21_V_per_m2": -18.2, "asymmetry": 0.51, "Vzz_axis": "towards a neighbouring Au", "isotope": "197Au", "quadrupole_coupling_size_MHz": 240, "highest_NQR_line_MHz": 125}, "Sb": {"Vzz_1e21_V_per_m2": 14.0, "asymmetry": 0.91, "isotope": "121Sb", "quadrupole_coupling_size_MHz": 184, "highest_NQR_line_MHz": 49.5}}}, "structure": {"cell": {"a": 4.391, "b": 10.358, "c": 13.55}, "sites": [["Ca", "2a", 0, 0, 0], ["Ca", "4i", 0, 0, 0.292], ["Au", "2d", 0.5, 0, 0.5], ["Au", "8l", 0, 0.2951, 0.1457], ["Au", "8l", 0, 0.3717, 0.344], ["Sb", "4h", 0, 0.1965, 0.5]], "relaxed_in": "r²SCAN", "starting_structure": "a calculated one from the Alexandria database"}, "ground_state": {"method": "r²SCAN", "program": "dft", "energy_above_hull_meV_per_atom": 98, "magnetic_order": "none"}, "notes_on_the_results": {"notes": ["By Löwdin's projections in the DFT code, Au1's d orbitals hold 9.72 electrons, and dxy + dx²−y² − (dxz + dyz)/2 − dz² is 0.00, with z along the axis of Vzz; Au2's d orbitals hold 9.75 electrons, and dxy + dx²−y² − (dxz + dyz)/2 − dz² is −0.01, with z along the axis of Vzz; Au3's d orbitals hold 9.71 electrons, and dxy + dx²−y² − (dxz + dyz)/2 − dz² is +0.02, with z along the axis of Vzz. These counts move charge from anions to cations, so they compare only between sites with like neighbours, and to about 0.03 electron. A positive imbalance makes Vzz more positive, but uneven p orbitals, which aren't counted, often outweigh it.", "The gradient at Au1, Au2 and Au3 is less sure than the known error says. Those of linear gold(I) were 11 to 38% too small, and those of square-planar gold(III) up to 1.9 mm/s off, most of all where the measured one is near zero.", "At Ca1, Ca2 and Sb, a coarser mesh of k-points may change the gradient by up to a quarter, or by 0.04 × 10²¹ V/m² where it is small.", "Where the asymmetry is near 1, Vzz's sign and axis say little."]}, "run_times": {"this_property": ["r²SCAN single point with electric field gradients (14 atoms, 648 k-points): 3.4 min on 4 vCPUs (Intel Xeon).", "r²SCAN single point with electric field gradients on a coarser k-mesh as a check (14 atoms, 288 k-points): 50 s on 4 vCPUs (Intel Xeon).", "r²SCAN single point (14 atoms, 288 k-points): 23 s on 16 vCPUs (AMD EPYC).", "Together these used 23 vCPU-minutes."]}}